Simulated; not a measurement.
{"formula": "CdAlSbSe", "space_group": "R3m", "property": "surface energy and band edges", "of": {"face": "(0 1 -1 5)", "terminations": ["Se, with Cd at 0.27 Å beneath it as cut", "Al, with Sb at 0.36 Å beneath it as cut"]}, "method": {"name": "r²SCAN+rVV10 on a slab", "program": "dft"}, "notes": ["The cut breaks 2.5 Al–Sb (2.65 Å), 2.5 Cd–Sb (2.77 Å) and 2.5 Cd–Se (2.69 Å) bonds per nm², for the two new faces together.", "The slab's two sides differ, so its energy and stress are their means, and any pair of numbers is in the order of the terminations.", "The slab is bare and stoichiometric. A learned potential (PET-OMat) chose its cut.", "The values leave out spin–orbit coupling.", "The remaining notes are on the crystal's structure and ground state.", "Without spin–orbit coupling, a narrow gap in r²SCAN+rVV10 of a compound of Sb, Te, Hg or Tl can be too wide as well as too narrow.", "With spin–orbit coupling a gap in r²SCAN+rVV10 is usually too narrow, so it needn't be nearer the real one than the gap without."], "caution": "Some of these results are doubtful; see the notes after them.", "values": {"mean_surface_energy_J_per_m2": null, "ionisation_energy_eV": null, "electron_affinity_eV": null}, "structure": {"cell": {"a": 4.331, "c": 21.153}, "sites": [["Cd", "3a", 0, 0, 0], ["Al", "3a", 0, 0, 0.4951], ["Sb", "3a", 0, 0, 0.8693], ["Se", "3a", 0, 0, 0.3805]], "relaxed_in": "r²SCAN+rVV10", "starting_structure": "a calculated one, made by putting other elements into a structure from the Materials Project or the Crystallography Open Database and relaxing it with the learned potential PET-OMat", "slab": {"atoms": 32, "thickness_A": 22.5, "surface_cell": {"a": 4.33, "b": 9.67, "gamma": 77.1}}}, "ground_state": {"method": "r²SCAN+rVV10", "program": "dft", "energy_above_hull_meV_per_atom": 0, "magnetic_order": "none"}, "notes_on_the_results": {"notes": ["As cut, the slab has an electric field inside, from a polar cut or from charge that passes between its sides, and it wasn't relaxed. Another termination of this face needn't have one. Such a field tilts a slab's levels, and makes its energy depend on its thickness. So its figures are unreliable, and none is given as a value."], "on_the_method": {"known_error": "None applies, since it gives no value."}}, "run_times": {"this_property": ["The learned potential PET-OMat, first guess at the structure, which DFT may not use (4 atoms): 16 s on 4 vCPUs (AMD EPYC).", "The learned potential PET-OMat, screening and relaxations of candidate slabs, 4 runs (at most 128 atoms): from 40 s (1 face) to 3.2 min (12 faces) on 16 vCPUs, summing to 5.9 min.", "r²SCAN+rVV10 relaxation in a fixed cell, 4 runs (cell with vacuum): from 22 s (16 atoms, 18 k-points, 5 steps) to 54 s (24 atoms, 18 k-points, 6 steps) on 16 vCPUs (AMD EPYC), summing to 2.6 min.", "r²SCAN+rVV10 single point, 12 runs (cell with vacuum): from 18 s (16 atoms, 28 k-points) to 2.0 min (24 atoms, 104 k-points) on 16 vCPUs (AMD EPYC), summing to 10 min.", "r²SCAN+rVV10 single point, 7 runs: from 14 s (4 atoms, 252 k-points) to 3.5 min (4 atoms, 1,872 k-points) on 4 vCPUs, summing to 9.4 min.", "r²SCAN+rVV10 single point with band energies, 2 runs (cell with vacuum): 77 s (40 atoms, 16 k-points, bands at 20 k-points) and 1.9 min (24 atoms, 28 k-points, bands at 35 k-points) on 16 vCPUs (AMD EPYC).", "r²SCAN+rVV10 single point with band energies (4 atoms, 196 k-points, bands at 1 k-point): 16 s on 4 vCPUs (Intel Xeon).", "HSE06 single point with band energies (4 atoms, 196 k-points, bands at 1 k-point): 25 s on 16 vCPUs (AMD EPYC).", "HSE06 single point, 2 runs (cell with vacuum): 6.4 min (16 atoms, 16 k-points) and 9.4 min (28 atoms, 9 k-points) on 16 vCPUs (AMD EPYC).", "Together these used 11 vCPU-hours.", "These runs were for 5 cuts of its faces together."]}}